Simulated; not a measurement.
{"formula": "Fe(SCN)2", "space_group": "C2/m", "property": "relaxed structure and formation energy", "method": {"name": "r²SCAN+rVV10", "program": "dft", "known_error": "On layered crystals in our tests, it missed measured formation enthalpies by 0.08 eV per atom and volumes by 1.9% on average. Its competing phases and elements may have used one too. Put on one zero, their energies agreed within 0.13 meV per atom in nine of ten, but about one magnetic run in fifty ended in another state."}, "notes": ["A learned potential took the relaxation's first steps, and DFT finished it. No distortion of lower symmetry was looked for, except any that an order of spins or orbitals brings, so the crystal may be unstable against one.", "The hull is built from a list of measured and predicted phases of these elements, in the same method. Most of those were relaxed by a learned potential and then loosely by DFT, which in a few left the potential's cell as it was.", "In our tests the cohesive energies of 22 transition metals missed by 0.4 eV per atom on average, and a compound carries its elements' errors in proportion.", "Our list of phases has no other structure of this formula, so none was compared.", "Its gap is called direct or indirect in the zone of the magnetic cell, which is twice as large as the crystal's primitive cell and folds its bands.", "Without a U, the gap in r²SCAN+rVV10 of a compound with moments on an open d shell can be several times too narrow.", "r²SCAN+rVV10 can choose the wrong magnetic order, or give one to a crystal that really has none."], "caution": "Some of these results are doubtful; see the notes after them.", "structure": {"cell": {"a": 10.538, "b": 3.7, "c": 6.096, "beta": 104.9}, "sites": [["Fe", "2a", 0, 0, 0], ["C", "4i", 0.2387, 0, 0.7837], ["N", "4i", 0.1373, 0, 0.8283], ["S", "4i", 0.3826, 0, 0.7266]], "relaxed_in": "r²SCAN+rVV10", "before_relaxation": {"source": "a measured one from the Crystallography Open Database", "space_group": "C2/m", "cell": {"a": 10.63, "b": 3.742, "c": 6.168, "beta": 105.04}, "sites": [["Fe", "2a", 0, 0, 0], ["C", "4i", 0.2414, 0, 0.778], ["N", "4i", 0.1404, 0, 0.8234], ["S", "4i", 0.3897, 0, 0.7332]]}}, "values": {"formation_energy_eV_per_atom": 0.108, "energy_above_hull_meV_per_atom": 365, "cohesive_energy_eV_per_atom": 5.05, "band_gap_eV": 0.78, "gap_is_direct": false, "least_direct_gap_eV": 0.83, "density_g_per_cm3": 2.49, "volume_Å3_per_atom": 16.41, "magnetic_order": "antiferromagnetic", "kind_of_order_is_decided_in_this_method": true, "net_moment_μB_per_formula_unit": 0.0, "dimensions_of_bonding": 2, "is_polar": false, "nearest_neighbours_Å": {"C–N": 1.17, "C–S": 1.64, "Fe–N": 1.99}, "neighbours": {"Fe": "2 N at 1.99 Å (180° apart) and 4 S at 2.58 Å [FeN₂S₄ octahedron]", "C": "1 N at 1.17 Å and 1 S at 1.64 Å (N–C–S 179°)", "N": "1 C at 1.17 Å and 1 Fe at 1.99 Å (C–N–Fe 162°)", "S": "1 C at 1.64 Å and 2 Fe at 2.58 Å"}, "shortest_distances_of_other_pairs_Å": {"Fe–Fe": 3.7}, "lowest_mixture_of_other_formulas": [{"formula": "FeS2", "space_group": "Pnnm", "share_of_atoms": 0.429, "formation_energy_eV_per_atom": -0.57, "structure_is_from": "the Materials Project"}, {"formula": "N2", "space_group": "P4_2/mnm", "share_of_atoms": 0.286, "formation_energy_eV_per_atom": -0.047, "structure_is_from": "the Materials Project"}, {"formula": "C", "share_of_atoms": 0.286}], "energy_above_that_mixture_meV_per_atom": 365}, "measured": ["Measured at 10 K: a = 10.630 Å, b = 3.742 Å, c = 6.168 Å and β = 105.04° (Bassey et al., Inorganic Chemistry, 2020; COD 4350773). The relaxed volume is 3.1% smaller. In the measured cell, the relaxed fractional coordinates put every atom within 0.08 Å of its measured place.", "The measured magnetic order is antiferromagnetic, at 10 K, by neutron diffraction, on a powder (Bassey et al., arXiv:2003.03448, 2020).", "The measured Néel temperature is 78.4 K, by magnetic susceptibility, on a powder (Bassey et al., arXiv:2003.03448, 2020).", "A real order can be non-collinear, or repeat over a longer distance than any of the few arrangements that are calculated.", "Measured: band gap 3.2 eV (powder, diffuse reflectance).", "Measured: volume 16.92 Å³/atom (10 K, diffraction)."], "notes_on_the_results": {"notes": ["Through its 2 N and 4 S, Fe shares edges with 2 Fe. That count leaves out C.", "The strongest bonds, judged by their lengths, form layers, and the shortest contact between those is C–S at 3.56 Å.", "The formation energy is relative to ferromagnetic bcc Fe, graphite, N₂ molecules and orthorhombic S₈.", "The FeS₂ in the mixture lies 7 meV per atom below its usual form, which is in space group Pa-3 (COD 7700358).", "In its magnetic order, a distortion shifts atoms by up to 0.01 Å, which is averaged out in the structure that is given."]}, "run_times": {"relaxation_and_ground_state": ["r²SCAN+rVV10 single point, 7 runs (7 atoms): from 6 s (160 k-points, light settings) to 14 s (360 k-points, spin-polarised) on 4 vCPUs, summing to 69 s.", "r²SCAN+rVV10 single point, 4 runs (spin-polarised, light settings): from 6 s (14 atoms, 80 k-points) to 17 s (28 atoms, 60 k-points) on 16 vCPUs (AMD EPYC), summing to 45 s.", "r²SCAN+rVV10 relaxation, 4 runs: from 5 s (7 atoms, 200 k-points, 2 steps) to 2.7 min (7 atoms, 300 k-points, spin-polarised, 11 steps) on 4 vCPUs, summing to 3.7 min.", "r²SCAN+rVV10 relaxation, 2 runs (7 atoms, spin-polarised, 2 steps): 3 s (360 k-points) and 3 s (400 k-points) on one H100 GPU.", "r²SCAN+rVV10 relaxation (14 atoms, 200 k-points, spin-polarised, 2 steps): 23 s on 16 vCPUs (AMD EPYC).", "r²SCAN+rVV10 single point, 2 runs (14 atoms, 80 k-points, spin-polarised, light settings): 8 to 11 s each on 16 vCPUs (AMD EPYC).", "r²SCAN+rVV10 single point with band energies (14 atoms, 200 k-points, bands at 262 k-points, spin-polarised): 21 s on 16 vCPUs (AMD EPYC).", "r²SCAN+rVV10 single point with band energies (14 atoms, 200 k-points, bands at 59 k-points, spin-polarised): 4 s on one H100 GPU.", "Together these used 48 vCPU-minutes and 10 s of an H100."]}}